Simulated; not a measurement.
{"formula": "C17H18FeO", "space_group": "P1", "property": "Mössbauer parameters", "of": {"nucleus": "57Fe"}, "method": {"name": "r²SCAN+rVV10", "program": "dft", "known_error": "In our tests its isomer shifts missed 37 measured ones by 0.07 mm/s on average, and its splittings were typically a quarter off, but far more in FeSi, FeP and FeSe and where d orbitals are nearly degenerate."}, "notes": ["The parameters are for atoms at rest. Velocities are for the γ ray of 14.41 keV. The splitting has the sign of eQVzz, for the excited level's tabulated quadrupole moment Q of +160 mb (Stone, IAEA, INDC(NDS)-0833, 2021). A site's number counts its element's sites in the structure's order.", "The isomer shift is against α-iron, at room temperature, from the density at the nucleus by a straight line that is fitted to the measured shifts of 37 sites."], "caution": "The crystal's structure or ground state is in some doubt; see the notes after the results.", "values": {"sites": {"Fe1": {"isomer_shift_mm_per_s": 0.4, "quadrupole_splitting_mm_per_s": 1.98, "Vzz_1e21_V_per_m2": 11.9, "asymmetry": 0.05, "Vzz_axis": "at 38° to its shortest bond (to C)"}, "Fe2": {"isomer_shift_mm_per_s": 0.41, "quadrupole_splitting_mm_per_s": 1.97, "Vzz_1e21_V_per_m2": 11.9, "asymmetry": 0.01, "Vzz_axis": "at 38° to its shortest bond (to C)"}}, "mean_isomer_shift_mm_per_s": 0.41}, "structure": {"cell": {"a": 7.757, "b": 9.393, "c": 9.697, "alpha": 101.48, "beta": 102.01, "gamma": 107.66}, "sites": [["Fe", "1a", -0.0045, 0.0024, -0.0025], ["Fe", "1a", 0.4604, 0.4028, 0.7439], ["H", "1a", 0.0822, 0.0851, 0.303], ["H", "1a", 0.0676, 0.6112, 0.7175], ["H", "1a", 0.0872, 0.5637, 0.1169], ["H", "1a", 0.0848, 0.2924, 0.7516], ["H", "1a", 0.1301, 0.4093, 0.46], ["H", "1a", 0.1162, 0.8263, 0.2241], ["H", "1a", 0.1531, 0.0624, 0.7685], ["H", "1a", 0.1847, 0.3149, 0.1731], ["H", "1a", 0.2674, 0.6265, 0.0334], ["H", "1a", 0.2741, 0.1035, 0.543], ["H", "1a", 0.3242, 0.8338, 0.7055], ["H", "1a", 0.3589, 0.2955, 0.9755], ["H", "1a", 0.381, 0.074, 0.0249], ["H", "1a", 0.3798, 0.7075, 0.5726], ["H", "1a", 0.3715, 0.356, 0.4363], ["H", "1a", 0.4119, 0.0319, 0.3306], ["H", "1a", 0.5009, 0.9738, 0.1852], ["H", "1a", 0.5596, 0.1476, 0.7754], ["H", "1a", 0.5624, 0.7256, 0.853], ["H", "1a", 0.5436, 0.3635, 0.2392], ["H", "1a", 0.6558, 0.5626, 0.0371], ["H", "1a", 0.6224, -0.0126, 0.9107], ["H", "1a", 0.6858, 0.7758, 0.4731], ["H", "1a", 0.682, 0.3319, 0.1222], ["H", "1a", 0.7156, 0.549, 0.6029], ["H", "1a", 0.7168, 0.2788, 0.2876], ["H", "1a", 0.7434, 0.1188, 0.4775], ["H", "1a", 0.7357, 0.8852, 0.1427], ["H", "1a", 0.8064, 0.0563, 0.6352], ["H", "1a", 0.8361, 0.4225, 0.8129], ["H", "1a", 0.803, 0.6201, 0.2727], ["H", "1a", 0.8269, 0.8192, 0.7069], ["H", "1a", 0.8568, 0.6786, 0.9218], ["H", "1a", 0.9286, 0.0426, 0.503], ["H", "1a", 0.9037, 0.2512, 0.9284], ["H", "1a", 0.9262, 0.3693, 0.522], ["C", "1a", 0.043, 0.4624, 0.5115], ["C", "1a", 0.0528, 0.2166, 0.1356], ["C", "1a", 0.1125, 0.7262, 0.4935], ["C", "1a", 0.1206, 0.9824, 0.8335], ["C", "1a", 0.1464, 0.8612, 0.0199], ["C", "1a", 0.1655, 0.5804, 0.6606], ["C", "1a", 0.2137, 0.821, 0.1582], ["C", "1a", 0.2204, 0.385, 0.8038], ["C", "1a", 0.2209, 0.6559, 0.1311], ["C", "1a", 0.2422, 0.9871, 0.9686], ["C", "1a", 0.2665, 0.7249, 0.6178], ["C", "1a", 0.2849, 0.5263, 0.7635], ["C", "1a", 0.3659, 0.3864, 0.922], ["C", "1a", 0.3732, 0.6648, 0.2616], ["C", "1a", 0.4041, 0.2036, 0.5844], ["C", "1a", 0.4142, 0.9302, 0.2544], ["C", "1a", 0.4553, 0.3351, 0.5284], ["C", "1a", 0.4725, 0.6143, 0.8571], ["C", "1a", 0.4946, 0.8305, 0.3307], ["C", "1a", 0.5223, 0.5281, 0.9547], ["C", "1a", 0.5572, 0.2255, 0.7073], ["C", "1a", 0.6392, 0.4385, 0.617], ["C", "1a", 0.6535, 0.8712, 0.4398], ["C", "1a", 0.6851, 0.3657, 0.2379], ["C", "1a", 0.7029, 0.3706, 0.7275], ["C", "1a", 0.7544, 0.0444, -0.003], ["C", "1a", 0.7889, 0.0314, 0.5167], ["C", "1a", 0.8132, 0.9906, 0.1202], ["C", "1a", 0.8256, 0.5247, 0.3125], ["C", "1a", 0.9029, 0.1838, 0.0065], ["C", "1a", 0.9493, 0.8528, 0.8001], ["C", "1a", 0.9652, 0.7785, 0.9146], ["C", "1a", 0.9788, 0.5633, 0.4262], ["C", "1a", 0.9973, 0.0971, 0.2055], ["O", "1a", 0.0991, 0.8406, 0.4575], ["O", "1a", 0.3938, 0.555, 0.3034]], "relaxed_in": "r²SCAN+rVV10", "starting_structure": "a measured one from the Crystallography Open Database"}, "ground_state": {"method": "r²SCAN+rVV10", "program": "dft", "energy_above_hull_meV_per_atom": 182, "magnetic_order": "none"}, "notes_on_the_results": {"notes": ["By Löwdin's projections, Fe1's d orbitals hold 6.89 electrons, and dxy + dx²−y² − (dxz + dyz)/2 − dz² is +0.64, with z along the axis of Vzz; Fe2's d orbitals hold 6.88 electrons, and dxy + dx²−y² − (dxz + dyz)/2 − dz² is +0.64, with z along the axis of Vzz. These counts move charge from anions to cations, so they compare only between sites with like neighbours, and to about 0.03 electron. A positive imbalance makes Vzz more positive, but uneven p orbitals, which aren't counted, often outweigh it.", "The remaining notes are on the crystal's structure and ground state.", "Its volume ends 5% smaller than in the measured structure from which it began. The calculation leaves out thermal and zero-point expansion.", "In our tests on crystals of molecules, so narrow a gap in r²SCAN+rVV10 was typically 40 to 50% narrower than HSE06's."]}, "run_times": {"this_property": ["r²SCAN+rVV10 single point with electric field gradients (74 atoms, 72 k-points): 78 s on 16 vCPUs (Intel Xeon).", "r²SCAN+rVV10 single point (74 atoms, 72 k-points): 2.0 min on 16 vCPUs (Intel Xeon).", "Together these used 53 vCPU-minutes."]}}